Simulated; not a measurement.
{"formula": "La4GeAs2", "space_group": "I-42d", "property": "orbital make-up of the electronic states", "method": {"name": "r²SCAN+rVV10, with Löwdin's projections of the states", "program": "our DFT code", "known_error": "In our tests on 61 crystals, our DFT code and VASP agreed within 0.05 eV on a centre and 1 point on a share nine times in ten, but another choice of orbitals often changes a share by 10 to 60% of itself, and typically moves a centre by 0.1 eV, or by 0.3 for an early metal's d and 0.7 for a metal's p."}, "notes": ["Our DFT code projects the states on free atoms' orbitals, made orthogonal by Löwdin's method, and our own script averages over energy, so counts and shares are approximate.", "A shell's centre is the mean energy of the middle 80% of its filled states, over all its element's atoms, and its marks are the means around their 10% and 90% points. Its count includes its share of the bonds, so a formally empty shell has one too.", "Energies are from the Fermi level, and states are counted down to −12 eV, or −17 for La 5d, Ge 4s, Ge 4p, As 4s and As 4p. A shell may have gaps between its marks, so its centre is a mean and needn't be a level. Weight in a distant band can pull a mark far out, and the centre too.", "Densities of states are of both spins, and are converged to about 5%, except beside narrow peaks and in dips. Those at the Fermi level are averaged over about 0.1 eV, so beside a steep edge they take in its tail.", "The rest of the states lies in shells that aren't named, such as most elements' outer s, or in no orbital, as between the atoms. Most metals' empty p shells aren't projected on, so their neighbours' counts and shares take in part of that weight.", "The d shell of La is wide enough to take in part of the neighbours' states, so its weight in the filled states and at the Fermi level can be too high.", "The f shell of La is empty in the free atom, so its count is mixed in from other states, and its weight in the filled states and at the Fermi level depends much on the projection."], "values": {"filled_shells": {"La 5d": {"electrons_per_atom": 2.1, "centre_eV": null, "lower_mark_eV": null, "upper_mark_eV": -0.1}, "La 4f": {"electrons_per_atom": 0.2, "centre_eV": -1.76, "lower_mark_eV": -4.5, "upper_mark_eV": -0.1}, "Ge 4s": {"electrons_per_atom": 1.3, "centre_eV": -7.88, "lower_mark_eV": -8.0, "upper_mark_eV": -7.4}, "Ge 4p": {"electrons_per_atom": 2.9, "centre_eV": -1.62, "lower_mark_eV": -2.9, "upper_mark_eV": -1.2}, "As 4s": {"electrons_per_atom": 1.5, "centre_eV": -10.6, "lower_mark_eV": -10.8, "upper_mark_eV": -10.4}, "As 4p": {"electrons_per_atom": 3.7, "centre_eV": -2.76, "lower_mark_eV": -3.6, "upper_mark_eV": -1.8}}, "states_at_the_fermi_level_per_eV_per_atom": 1.02, "mean_states_per_eV_per_atom_in_ranges_from_the_fermi_level": {"−1.5 to 0 eV": 0.49, "−0.3 to 0 eV": 0.9, "0 to 0.3 eV": 1.03, "0 to 1.5 eV": 0.96}, "shares_at_the_fermi_level_percent": {"La 5d": 81, "La 4f": 7, "As 4p": 4, "Ge 4p": 3, "the rest": 5}, "states_at_the_fermi_level_per_eV_per_atom_of_its_element": {"La 5d": 1.44, "La 4f": 0.13, "Ge 4s": 0.009, "Ge 4p": 0.21, "As 4s": 0.01, "As 4p": 0.13}}, "structure": {"cell": {"a": 9.233, "c": 9.234}, "sites": [["La", "16e", 0.0659, 0.1813, 0.307], ["Ge", "4a", 0, 0, 0], ["As", "8d", 0.3742, 0.25, 0.125]], "relaxed_in": "r²SCAN+rVV10", "starting_structure": "a calculated one from the Alexandria database"}, "ground_state": {"method": "r²SCAN+rVV10", "program": "our DFT code", "energy_above_hull_meV_per_atom": 14, "magnetic_order": "none"}, "notes_on_the_results": {"notes": ["Part of La 5d lies far down, among the s bands, which pull its lower mark down to −6.8 eV, and can pull its centre too, which comes out at −2.18 eV, so neither is given as a value.", "Within 1.5 eV of the Fermi level the density of states, per eV and atom and averaged over about 0.1 eV, is highest (1.69) at the upper end of that range. Within 1.5 eV of the Fermi level it is lowest (0.002) at −0.70 eV."]}, "run_times": {"this_property": ["Our DFT code, r²SCAN+rVV10 single point with density of states (14 atoms, 6×6×6 k-mesh, 10×10×10 k-mesh for the density of states): 83 s on 16 vCPUs (AMD EPYC)."]}}